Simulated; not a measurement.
{"formula": "HfTe5", "space_group": "Cmcm", "property": "surface energy and work function", "of": {"face": "(0 4 1)", "termination": "Te (out of 3 Te), with Te at 0.71 Å, Hf at 1.97 Å, Te at 2.81 Å, 3 Te at 3.51 Å, 2 Te (out of 3 Te) at 4.11 Å and Te at 4.27 Å beneath it as cut"}, "method": {"name": "r²SCAN+rVV10 on a slab", "program": "dft", "known_error": "In our r²SCAN tests, work functions were 0.2 eV too low on average and up to 0.7 (37 faces of 16 crystals), and five elements' mean surface energies within 21% of measurement; compounds' are untested."}, "notes": ["The surface stress is rough: in our test on one face of a metal, it went from 0.8 to 1.9 N/m with the mesh and the thickness.", "Layers, chains or molecules can stay where the learned potential left them, with forces under the limit, so the outer atoms' moves are unsure.", "The cut isn't flat, but goes round some atoms.", "The cut breaks 1.8 Te–Te (2.93 Å) bonds per nm², for the two new faces together.", "The slab is bare and stoichiometric. A learned potential (PET-OMat) chose its cut and starting positions, from which r²SCAN+rVV10 relaxed it. A reconstruction may have been missed, and no other thickness was tried.", "The values leave out spin–orbit coupling."], "caution": "The crystal's structure or ground state is in some doubt; see the notes after the results.", "structure": {"cell": {"a": 3.997, "b": 14.734, "c": 13.708}, "sites": [["Hf", "4c", 0, 0.1839, 0.25], ["Te", "4c", 0, 0.8334, 0.25], ["Te", "8f", 0, 0.289, 0.0657], ["Te", "8f", 0, 0.4294, 0.6495]], "relaxed_in": "r²SCAN+rVV10", "starting_structure": "a measured one from the Crystallography Open Database", "slab": {"atoms": 36, "thickness_A": 10.7, "surface_cell": {"a": 4.0, "b": 28.46, "gamma": 86.0}}}, "values": {"surface_energy_J_per_m2": 0.27, "work_function_eV": 4.75, "tensile_surface_stress_averaged_over_directions_N_per_m": 0.4, "outer_atoms_move_out_from_slab_middle_A": {"Te": 0.08}}, "ground_state": {"method": "r²SCAN+rVV10", "program": "dft", "energy_above_hull_meV_per_atom": 0, "magnetic_order": "none"}, "notes_on_the_results": {"notes": ["Another cut of this face gives 0.23 J/m², as the mean of its two sides.", "The remaining notes are on the crystal's structure and ground state.", "The ground state's bands, in r²SCAN+rVV10, touch or overlap only slightly, and that functional can close a real gap.", "Spin–orbit coupling takes the ground state's density of states at the Fermi level from 0.03 to 0.00 per eV per atom."]}, "run_times": {"this_property": ["The learned potential PET-OMat, first guess at the structure, which DFT may not use (12 atoms): 9 s on 4 vCPUs (Intel Xeon).", "The learned potential PET-OMat, screening and relaxations of candidate slabs, 3 runs (at most 112 atoms): from 80 s (1 face) to 7.0 min (13 faces) on 16 vCPUs (AMD EPYC), summing to 9.9 min.", "r²SCAN+rVV10 relaxation in a fixed cell, 4 runs (cell with vacuum): from 1.8 min (24 atoms, 30 k-points, 3 steps) to 72 min (48 atoms, 20 k-points, 16 steps) on 16 vCPUs (AMD EPYC), summing to 2.8 h.", "r²SCAN+rVV10 single point, 6 runs: from 51 s (12 atoms, 532 k-points) to 12 min (36 atoms, 28 k-points, cell with vacuum) on 16 vCPUs (AMD EPYC), summing to 26 min.", "r²SCAN+rVV10 single point (48 atoms, 28 k-points, cell with vacuum): 3.2 min on 32 vCPUs (AMD EPYC).", "r²SCAN+rVV10 single point with band energies (48 atoms, 28 k-points, bands at 15 k-points, cell with vacuum): 7.2 min on 32 vCPUs (AMD EPYC).", "r²SCAN+rVV10 single point with band energies (36 atoms, 28 k-points, bands at 14 k-points, cell with vacuum): 16 min on 16 vCPUs (AMD EPYC).", "Together these used 64 vCPU-hours.", "These runs were for 4 cuts of its faces together."]}}